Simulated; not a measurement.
{"property": "adsorption energy", "adsorbate": "TiBr4", "adsorbate_name": "titanium tetrabromide", "adsorbate_formula": "Br4Ti", "surface": "α-cristobalite SiO₂(101) with 4.9 single silanols per nm²", "series": ["Adsorption of compounds of Ti on α-cristobalite SiO₂(101) with 4.9 single silanols per nm², changing the ligands", "Adsorption of the compounds MBr4 on α-cristobalite SiO₂(101) with 4.9 single silanols per nm², changing the central atom M", "Adsorption of TiBr4 on hydroxylated crystalline oxides, changing the oxide", "Adsorption of TiBr4 on hydroxylated SiO₂, changing its form and face", "Adsorption of TiBr4 on the metals, nitrides and oxides that meet in selective deposition, changing the surface"], "definition": "The energy of the slab with one adsorbate, less those of the relaxed clean slab and the free adsorbate, so that a negative one means binding. It has no zero-point, thermal or spin–orbit term.", "method": "Plane-wave PAW DFT, with a dipole correction and Gaussian smearing of 0.01 eV, extrapolated to none. r²SCAN+rVV10 relaxed the slabs at a cutoff of 570 eV with the Γ point. rev-vdW-DF2, RPBE-D3, HSE06-D3 and ωB97M-V are self-consistent single points on those structures, at 510 eV (570 for ωB97M-V). D3 is the dftd3 library's, with zero damping for RPBE and Becke–Johnson damping for HSE06. The free adsorbate is in a box, at Γ. The DFT code's cutoffs are the middle of a smooth edge, and its single points have its search for lower electronic states. The slab's runs have no spin, and that with the adsorbate was tested for a magnetic state.", "slab": "The slab was cut from the bulk crystal, with two sheets of tetrahedra. Its lowest layers are held at the bulk's places, and their cut bonds are capped with H. Its top was annealed with the learned potential PET-MAD-S 1.6, and r²SCAN+rVV10 then chose among several forms. Its cell has 64 O, 32 Si and 16 H, and one adsorbate on one side, which is 0.61 per nm².", "search": "The learned potential PET-MAD with D3 and another learned potential proposed poses from 208 starts and 48 further moves. DFT took a few steps in 10 trials, and went on to relax 4. The search was for the whole molecule, and didn't look for its reactions, whose products may lie much lower. Starts were put in contact, so a barrier may lie between the gas and a structure here.", "known_errors": "Against 14 measured energies of small molecules on hydroxylated silica, r²SCAN+rVV10 failed our check. It missed them by 0.51 eV on average (95% of their mean), mostly binding too strongly, and changes between like cases by 0.30 eV (326%). The other methods' errors in the energies were 83% in rev-vdW-DF2, 78% in RPBE-D3, 101% in HSE06-D3 and 93% in ωB97M-V. All but one of those cases set a powder against the best site of a small patch of glass, which has deep hollows and strained Si. They leave out additions across a Si–O bond, by a rule made after the first results. On quartz, the one crystal, r²SCAN+rVV10's error was 5%. None of those adsorbates had Br or Ti. In 76 adsorptions of molecules on silicon and, less often, its oxide and nitride, mostly weak ones, the mean differences from our values corrected to CCSD(T) were 8% (0.05 eV) for r²SCAN+rVV10, 10% for rev-vdW-DF2, 12% for ωB97M-V, 15% for RPBE-D3 and 17% for HSE06-D3. In 70 random cases, two searches that were at least as thorough as this one differed by over 0.05 eV in five (by up to 1.2 eV, or about 50%), and in a sixth only one of them found a minimum with the molecule whole. So a lower structure is missed in a few per cent or more. In 25 cases, 1.3 to 2 times the area moved the energy by 0.02 eV on average (1%), and 0.19 at most. In 27 cases on nine crystalline faces, a slab half as thick again moved it by 0.01 eV on average (1%) and 0.08 at most, but on rutile TiO₂(110) the thickness moved it by up to 0.3 eV (12%).", "adsorption_energy_eV": {"r²SCAN+rVV10": -0.68, "rev-vdW-DF2": -0.53, "RPBE-D3": -0.52, "HSE06-D3": -0.83, "ωB97M-V": -0.71}, "agreement": "The 5 functionals agree on the sign. They span 0.31 eV, or 46% of r²SCAN+rVV10's value.", "log10_of_the_desorption_rate_per_s": {"about": "Only an estimate, which takes the binding energy for the barrier. Its prefactor of 1e16 per second is assumed, and could be off by two or three powers of ten. Each 0.1 eV of error in the energy is about another, and r²SCAN+rVV10 mostly binds too strongly, so the true rate is probably higher, and may lie outside the range. A reaction may come first.", "150 °C": {"r²SCAN+rVV10": 8, "range_over_the_functionals": [6, 10]}, "300 °C": {"r²SCAN+rVV10": 10, "range_over_the_functionals": [9, 11]}}, "in_r²SCAN+rVV10": {"geometry": {"about": "A bond here is a distance within 0.4 Å of the sum of two covalent radii, or 0.3 Å with H.", "binding": "Its Ti is bonded to 1 O of the surface. It accepts 1 hydrogen bond.", "bonds_to_the_surface": {"adsorbate Ti (which had bonds to 4 Br) to surface O (which had bonds to 1 H and 1 Si)": {"ang": [2.24], "bond_index_ICOBI": [0.24]}}, "hydrogen_bonds_ang": [{"surface O–H···Br": 2.52}], "height_of_its_lowest_Br_over_the_outermost_O_ang": 1.36, "its_most_changed_bonds_free_and_adsorbed_ang": {"Br–Ti": [[2.321, 2.398], [2.32, 2.383], [2.321, 2.352], [2.32, 2.344]]}, "largest_move_in_the_slab_but_for_H_ang": {"O": 0.25}, "shortest_distance_to_its_periodic_images_ang": 9.07}, "parts_of_the_energy_eV": {"straining_the_slab": 0.17, "straining_the_adsorbate": 0.44, "joining_the_two_in_those_shapes": -1.29}, "rVV10's_term_within_the_whole_eV": -0.34, "bader_charges_e": {"net_on_the_adsorbate's_atoms": 0.01, "at_its_closest_bonds_before_and_after": {"adsorbate Ti (which had bonds to 4 Br)": [1.87, 1.94], "surface O (which had bonds to 1 H and 1 Si)": [-1.45, -1.47]}}, "dipole_of_the_free_adsorbate_debye": 0.0, "shift_of_the_vacuum_level_on_adsorption_eV": 0.3, "vibrations": {"about": "Harmonic and unscaled. The slab is fixed but for atoms bonded to the adsorbate (unless 6.5 or more times as heavy as their partner), so some modes are partly the slab's. The zero-point change is with all of it fixed. The adsorbed list has only modes with over 12% of their kinetic energy on the adsorbate, so it may lack the Ti–O stretching against the surface, in which mostly the slab's lighter atom moves. Modes against the surface are rough, and those under 100 cm⁻¹ aren't listed.", "free_per_cm": [396, 395, 395, 232], "adsorbed_per_cm": [370, 356, 347, 211, 123, 107, 103], "change_of_zero_point_energy_on_adsorption_eV": 0.01}, "other_relaxed_structures": [{"binding": "Its Ti is bonded to 1 O of the surface. It accepts 1 hydrogen bond.", "closest_bonds": ["adsorbate Ti (which had bonds to 4 Br) to surface O (which had bonds to 1 H and 1 Si), 2.34 Å"], "energy_from_the_same_zero_eV": -0.58}, {"binding": "No atom of it is within bonding distance of the surface. It accepts 1 hydrogen bond.", "energy_from_the_same_zero_eV": -0.5}], "structure": {"about": "In Å, from the slab's nearest atom, with z along the outward normal.", "cell_ang": [[12.857, 0.0, 0.0], [-2.052, 12.692, 0.0], [0.0, 0.0, 29.0]], "adsorbate": ["Ti 0.05 0.50 2.18", "Br -1.55 -1.28 2.27", "Br -0.57 2.67 1.41", "Br -0.01 1.00 4.47", "Br 2.31 -0.13 2.03"], "nearest_atoms_of_the_slab": ["O 0.00 0.00 0.00", "H -3.13 -0.56 0.43", "H 0.00 -0.97 -0.10", "H -3.22 2.85 0.52", "O -1.13 1.67 -1.75", "O -3.54 -0.08 -0.30", "Si 0.21 0.83 -1.43", "O 1.48 1.81 -1.32", "O -3.88 3.41 0.10", "O 0.30 -3.11 -0.37", "O 3.54 -3.06 0.04", "H 1.17 -3.18 0.04"]}}, "orbital_levels_from_the_vacuum_eV": {"about": "A thin slab's edges differ from a thick crystal's, and may be those of either face. An empty level within 1.2 eV of the vacuum is left out.", "r²SCAN+rVV10": {"clean_slab_over_the_whole_zone": {"highest_filled": -8.31, "lowest_empty": -1.59}, "free_adsorbate": {"highest_filled": -7.85, "lowest_empty": -4.44}, "with_the_adsorbate_on_the_mesh": {"highest_filled": -7.51, "lowest_empty": -4.73, "shares_of_those_on_the_adsorbate": [0.96, 0.97]}}, "HSE06": {"clean_slab_over_the_whole_zone": {"highest_filled": -9.17, "lowest_empty": -1.4}, "free_adsorbate": {"highest_filled": -8.35, "lowest_empty": -4.05}, "with_the_adsorbate_on_the_mesh": {"highest_filled": -8.0, "lowest_empty": -4.29, "shares_of_those_on_the_adsorbate": [0.97, 0.97]}}}, "runs_below": "They are those on the slab with its adsorbate, and any that ran out of memory. The references' had like inputs, and are left out with their warnings. The first steps were stopped after six on purpose, which the DFT code can call a failure.", "run_times": ["relaxations with a learned potential, and not DFT (117 atoms): 20 s on one shared H100.", "search for poses with the learned potential PET-MAD-S 1.6.0 and D3 (117 atoms): 1,366 s on 16 vCPUs (AMD EPYC).", "r²SCAN+rVV10 first steps from several poses in the DFT code, 3 runs (117 atoms): 181 to 328 s each on 8 vCPUs (AMD EPYC).", "r²SCAN+rVV10 relaxation, 4 runs (117 atoms): 65 to 193 s each on 8 vCPUs (AMD EPYC).", "r²SCAN+rVV10 forces at displaced structures, for vibrations, in the DFT code (117 atoms): 880 s on 8 vCPUs (AMD EPYC).", "r²SCAN+rVV10 single point, 3 runs (117 atoms): 166 to 316 s each on 8 vCPUs (AMD EPYC).", "rev-vdW-DF2 and RPBE single points (117 atoms): 46 s on 8 vCPUs (AMD EPYC).", "HSE06 single point (117 atoms): 20 s on one H200.", "ωB97M-V single point (117 atoms): 25 s on one H200."]}